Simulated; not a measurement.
{"formula": "TlCeIn2Br6", "space_group": "R3", "property": "band gap", "method": {"name": "HSE06, without phonons or spin–orbit coupling", "program": "dft", "known_error": "We have no test on such magnets, and in our tests on 44 magnetic insulators of 3d metals HSE06 missed the measured gap by 0.7 eV on average."}, "notes": ["The least direct gap is taken within one spin.", "Spin–orbit coupling, which is left out, may narrow this gap.", "In our tests on 202 insulators with thallium, it took 0.15 eV off the gap in the median, and up to 1.0.", "Coordinates of k are in the reciprocal axes of the conventional cell.", "The remaining notes are on the crystal's structure and ground state.", "r²SCAN+U can choose the wrong magnetic order, or give one to a crystal that really has none."], "caution": "The crystal's structure or ground state is in some doubt; see the notes after the results.", "values": {"band_gap_eV": 3.85, "gap_type": "between opposite spins", "valence_top_at": "Γ", "conduction_bottom_at": "zone-boundary point k = (0.5, 0, 0.5)", "least_direct_gap_eV": 3.96, "least_direct_gap_at": "Γ", "band_gap_with_spin_orbit_eV": null, "sizes_of_the_largest_moments_within_atomic_spheres_μB": {"Ce": 0.99}}, "structure": {"cell": {"a": 8.285, "c": 20.172}, "sites": [["Tl", "3a", 0, 0, 0], ["Ce", "3a", 0, 0, 0.4875], ["In", "3a", 0, 0, 0.2775], ["In", "3a", 0, 0, 0.7889], ["Br", "9b", 0.0039, 0.3978, 0.2268], ["Br", "9b", 0.0638, 0.6688, 0.0593]], "relaxed_in": "r²SCAN+U (U = 1 eV on Ce)", "starting_structure": "a calculated one from the Alexandria database"}, "ground_state": {"method": "r²SCAN+U", "program": "dft", "energy_above_hull_meV_per_atom": 50, "band_gap_eV": 2.12, "band_gap_with_spin_orbit_eV": 2.04, "magnetic_order": "ferromagnetic", "kind_of_order_is_decided_in_this_method": false}, "notes_on_the_results": {"notes": ["The valence top is in the minority spin, and the conduction bottom in the other.", "HSE06 with spin–orbit coupling isn't set up here for magnets. The change that the coupling makes in r²SCAN+U would leave a gap of 3.76 eV, but what it does to this partly filled shell there needn't hold in HSE06.", "The remaining notes are on the crystal's structure and ground state.", "The magnetic order is undecided, since the lowest states are too close to rank with confidence. The spins lie 8.3 Å or more apart and hardly couple, so they would be paramagnetic at all but the lowest temperatures."]}, "run_times": {"this_property": ["HSE06 single point with band energies (10 atoms, 16 k-points, bands at 2 k-points, spin-polarised): 5.8 min on 16 vCPUs (Intel Xeon)."]}}